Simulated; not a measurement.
{"formula": "AgF", "space_group": "Fm-3m", "property": "a calculation that gave no result", "of": "the paramagnet's gap, local moment and mass enhancement, from its frontier d bands alone", "method": {"name": "DMFT on the frontier bands, starting from the crystal as relaxed in r²SCAN", "program": "Quantum ESPRESSO 7.5", "settings": {"bands": "r2scan", "kelvin": 600}, "in_general": "Dynamical mean-field theory, by quantum Monte Carlo without magnetic order, on only the r²SCAN d bands at the Fermi level, which must stand apart. U and J come from the constrained RPA, raised by 15% (PBEsol's by 30%) where only some d orbitals count. Only density–density terms are kept. Correlations between atoms, spin–orbit coupling and other bands, which may narrow a gap, are left out. Quantum ESPRESSO gives the bands, our DFT code U and J, w2dynamics the impurity's solution, and TRIQS the lattice sums. Our own scripts choose the bands, run the loop, fit the self-energy, and derive gaps, masses and γ."}, "notes": ["Its times may leave out other runs that it had begun."], "structure": {"cell": {"a": 4.921}, "sites": [["Ag", "4a", 0, 0, 0], ["F", "4b", 0.5, 0.5, 0.5]], "relaxed_in": "r²SCAN", "starting_structure": "a measured one from the Crystallography Open Database"}, "notes_on_the_results": {"notes": ["In r²SCAN without spin, each d shell that this method considers has few states near the Fermi level on one side of it, so none counts as open."]}, "run_times": {"this_calculation": ["Quantum ESPRESSO, r²SCAN ground state and orbital-projected bands (2 atoms): 19 s on 16 vCPUs (AMD EPYC)."]}}